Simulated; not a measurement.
{"formula": "Sr4HgSn2", "space_group": "R-3m", "property": "spin–orbit splittings at the band edges", "method": {"name": "r²SCAN with spin–orbit coupling", "program": "dft", "known_error": "In our tests on 11 semiconductors with no atom heavier than tellurium, r²SCAN's split-off energies were typically 5% under the measured ones (in Carrier and Wei, arXiv:cond-mat/0403409), while its gaps are usually too narrow, and its spin splittings have had only one test against measurement (Sakano et al., arXiv:1205.3005)."}, "notes": ["The bands, and so the gap, were made self-consistent with spin–orbit coupling, with no atom moved.", "The crystal has an inversion, which with time reversal keeps every level twofold, so no band's spins are split.", "Coordinates of k are in the reciprocal axes of the conventional cell."], "caution": "The crystal's structure or ground state is in some doubt; see the notes after the results.", "structure": {"cell": {"a": 5.681, "c": 27.804}, "sites": [["Sr", "6c", 0, 0, 0.1242], ["Sr", "6c", 0, 0, 0.3744], ["Hg", "3a", 0, 0, 0], ["Sn", "6c", 0, 0, 0.2486]], "relaxed_in": "r²SCAN", "starting_structure": "a calculated one from the Alexandria database"}, "values": {"r²SCAN_gap_without_the_coupling_eV": 0.29, "r²SCAN_gap_with_the_coupling_eV": 0.23, "valence_top_at": "zone-boundary point k = (0, 0, 1.5)", "conduction_bottom_at": "zone-boundary point k = (0.5, 0, 0.5)", "valence_spin_splitting_meV": 0, "valence_spin_splitting_coefficient_α_eV_Å": 0, "conduction_spin_splitting_meV": 0, "conduction_spin_splitting_coefficient_α_eV_Å": 0}, "ground_state": {"method": "r²SCAN", "program": "dft", "energy_above_hull_meV_per_atom": 6, "magnetic_order": "none"}, "notes_on_the_results": {"notes": ["Without the coupling, neither edge is a threefold level that lies clear of the other bands, so no split-off energy is given.", "The remaining notes are on the crystal's structure and ground state.", "In r²SCAN, a gap as narrow as this crystal's is often half the real one, or less."]}, "run_times": {"this_property": ["r²SCAN+SOC single point with band energies (7 atoms, 64 k-points, with a search for the band edges over many further k-points): 10 s on 16 vCPUs (AMD EPYC)."]}}